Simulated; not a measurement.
{"formula": "La6GeAs5", "space_group": "C2/m", "property": "orbital make-up of the electronic states", "method": {"name": "r²SCAN+rVV10, with Löwdin's projections of the states", "program": "our DFT code", "known_error": "In our tests on 61 crystals, our DFT code and VASP agreed within 0.05 eV on a centre and 1 point on a share nine times in ten, but another choice of orbitals often changes a share by 10 to 60% of itself, and typically moves a centre by 0.1 eV, or by 0.3 for an early metal's d and 0.7 for a metal's p."}, "notes": ["Our DFT code projects the states on free atoms' orbitals, made orthogonal by Löwdin's method, and our own script averages over energy, so counts and shares are approximate.", "A shell's centre is the mean energy of the middle 80% of its filled states, over all its element's atoms, and its marks are the means around their 10% and 90% points. Its count includes its share of the bonds, so a formally empty shell has one too.", "Energies are from the Fermi level, and states are counted down to −12 eV, or −17 for La 5d, Ge 4s, Ge 4p, As 4s and As 4p. A shell may have gaps between its marks, so its centre is a mean and needn't be a level. Weight in a distant band can pull a mark far out, and the centre too.", "Densities of states are of both spins, and are converged to about 5%, except beside narrow peaks and in dips. Those at the Fermi level are averaged over about 0.1 eV, so beside a steep edge they take in its tail.", "The rest of the states lies in shells that aren't named, such as most elements' outer s, or in no orbital, as between the atoms. Most metals' empty p shells aren't projected on, so their neighbours' counts and shares take in part of that weight.", "The d shell of La is wide enough to take in part of the neighbours' states, so its weight in the filled states and at the Fermi level can be too high.", "The f shell of La is empty in the free atom, so its count is mixed in from other states, and its weight in the filled states and at the Fermi level depends much on the projection."], "values": {"filled_shells": {"La 5d": {"electrons_per_atom": 2.0, "centre_eV": null, "lower_mark_eV": null, "upper_mark_eV": -0.4}, "La 4f": {"electrons_per_atom": 0.1, "centre_eV": -1.02, "lower_mark_eV": -4.2, "upper_mark_eV": -0.1}, "Ge 4s": {"electrons_per_atom": 1.5, "centre_eV": -7.01, "lower_mark_eV": -7.5, "upper_mark_eV": -6.6}, "Ge 4p": {"electrons_per_atom": 3.0, "centre_eV": -0.61, "lower_mark_eV": -4.3, "upper_mark_eV": -0.1}, "As 4s": {"electrons_per_atom": 1.6, "centre_eV": -9.47, "lower_mark_eV": -10.5, "upper_mark_eV": -9.2}, "As 4p": {"electrons_per_atom": 3.9, "centre_eV": -1.52, "lower_mark_eV": -3.2, "upper_mark_eV": -0.8}}, "states_at_the_fermi_level_per_eV_per_atom": 0.6, "mean_states_per_eV_per_atom_in_ranges_from_the_fermi_level": {"−1.5 to 0 eV": 1.18, "−0.3 to 0 eV": 0.85, "0 to 0.3 eV": 0.27, "0 to 1.5 eV": 0.21}, "shares_at_the_fermi_level_percent": {"Ge 4p": 35, "La 5d": 27, "As 4p": 26, "La 4f": 8, "the rest": 3}, "states_at_the_fermi_level_per_eV_per_atom_of_its_element": {"La 5d": 0.33, "La 4f": 0.1, "Ge 4s": 0.002, "Ge 4p": 2.49, "As 4s": 0.003, "As 4p": 0.38}}, "structure": {"cell": {"a": 7.577, "b": 13.141, "c": 7.56, "beta": 109.57}, "sites": [["La", "4i", 0.2525, 0, 0.7483], ["La", "8j", 0.2484, 0.3317, 0.7498], ["Ge", "2a", 0, 0, 0], ["As", "2d", 0, 0.5, 0.5], ["As", "4g", 0, 0.3338, 0], ["As", "4h", 0, 0.1672, 0.5]], "relaxed_in": "r²SCAN+rVV10", "starting_structure": "a calculated one from the Alexandria database"}, "ground_state": {"method": "r²SCAN+rVV10", "program": "our DFT code", "energy_above_hull_meV_per_atom": 59, "magnetic_order": "none"}, "notes_on_the_results": {"notes": ["Part of La 5d lies far down, among the s bands, which pull its lower mark down to −8.1 eV, and can pull its centre too, which comes out at −1.92 eV, so neither is given as a value.", "Within 1.5 eV of the Fermi level the density of states, per eV and atom and averaged over about 0.1 eV, is highest (2.14) at −1.40 eV. It stays above half of that from −1.68 to −0.83 eV, which reaches beyond those 1.5 eV. Within 1.5 eV of the Fermi level it is lowest (0.059) at +0.40 eV."]}, "run_times": {"this_property": ["Our DFT code, r²SCAN+rVV10 single point with density of states (12 atoms, 180 k-points, 1,089-point k-mesh for the density of states): 79 s on 16 vCPUs (AMD EPYC)."]}}